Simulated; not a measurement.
{"formula": "La2Pt4BiSb3", "space_group": "P-4m2", "property": "Mössbauer parameters", "of": {"nucleus": "121Sb"}, "method": {"name": "r²SCAN", "program": "dft", "known_error": "In our tests its isomer shifts missed 16 measured ones by 0.5 mm/s on average, and its quadrupole couplings missed 83 measured ones of various elements, three of them Sb's, by 10% in the median."}, "notes": ["The parameters are for atoms at rest. Velocities are for the γ ray of 37.13 keV. The coupling is eQVzz, for the ground level's tabulated quadrupole moment Q of −543 mb (Stone, IAEA, INDC(NDS)-0833, 2021). A site's number counts its element's sites in the structure's order.", "The isomer shift is against InSb, from the density at the nucleus by a straight line that is fitted to the measured shifts of 16 sites. In our tests that line put InSb itself at +0.47 mm/s, and not at zero. How well it ranks similar crystals hasn't been tested.", "Spin–orbit coupling is left out, which can move the gradients at and beside Pt, Bi and Sb. In our tests it moved some heavy elements' by next to nothing, and Bi's in Bi₂Se₃ by over half."], "values": {"sites": {"Sb1": {"isomer_shift_mm_per_s": -0.27, "quadrupole_coupling_mm_per_s": 4.3, "Vzz_1e21_V_per_m2": -9.81, "asymmetry": 0, "Vzz_axis": "along c"}, "Sb2": {"isomer_shift_mm_per_s": 1.98, "quadrupole_coupling_mm_per_s": 0.64, "Vzz_1e21_V_per_m2": -1.46, "asymmetry": 0.33, "Vzz_axis": "along c (towards a neighbouring Pt)"}}, "mean_isomer_shift_mm_per_s": 1.23}, "structure": {"cell": {"a": 4.725, "c": 10.538}, "sites": [["La", "2g", 0, 0.5, 0.2309], ["Pt", "1a", 0, 0, 0], ["Pt", "1b", 0.5, 0.5, 0], ["Pt", "2g", 0, 0.5, 0.6311], ["Bi", "1c", 0.5, 0.5, 0.5], ["Sb", "1d", 0, 0, 0.5], ["Sb", "2g", 0, 0.5, 0.8761]], "relaxed_in": "r²SCAN", "starting_structure": "a calculated one from the Alexandria database"}, "ground_state": {"method": "r²SCAN", "program": "dft", "energy_above_hull_meV_per_atom": 50, "magnetic_order": "none"}, "notes_on_the_results": {"notes": ["By Löwdin's projections, Sb1's valence shell holds 1.68 s and 3.42 p electrons, of which the p orbital along the axis of Vzz holds 1.24 electrons, and the two across it 1.09 each on average; Sb2's valence shell holds 1.56 s and 3.52 p electrons, of which the p orbital along the axis of Vzz holds 1.16 electrons, and the two across it 1.18 each on average. These counts move charge from anions to cations, so they compare only between sites with like neighbours, and to about 0.03 electron. In our tests an imbalance of under 0.2 electron followed the gradient poorly. In a few test crystals an s electron was worth about −19 mm/s of shift, and a p electron +1."]}, "run_times": {"this_property": ["r²SCAN single point with electric field gradients (10 atoms, 1,690 k-points): 26 s on 16 vCPUs (AMD EPYC).", "r²SCAN single point with electric field gradients (10 atoms, 768 k-points): 43 s on 4 vCPUs (AMD EPYC).", "r²SCAN single point (10 atoms, 384 k-points): 51 s on 4 vCPUs (AMD EPYC).", "Together these used 13 vCPU-minutes."]}}